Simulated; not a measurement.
{"formula": "La4Cu6MnS10", "space_group": "P-1", "property": "Raman spectrum", "method": {"name": "harmonic modes at Γ, from force constants by displacements in r²SCAN", "program": "The DFT code, with our own scripts for the modes and their symmetries", "known_error": "In our tests on 11 magnets with a gap, ten of them with a U, half of 62 measured Raman lines were met within 1.2%, and nine in ten within 3.8%."}, "notes": ["Only a few kinds of bond are examined in naming a mode's motion, so it may also stretch others.", "At third order the DFT code takes a magnet only in a GGA without a U, whose gap is usually far too narrow, and the response may then be several times too large.", "Scattering by magnons is left out.", "The remaining notes are on the crystal's structure and ground state.", "r²SCAN can choose the wrong magnetic order, or give one to a crystal that really has none."], "caution": "The crystal's structure or ground state is in some doubt; see the notes after the results.", "structure": {"cell": {"a": 6.604, "b": 7.301, "c": 8.822, "alpha": 83.56, "beta": 74.3, "gamma": 89.86}, "sites": [["La", "2i", 0.2234, 0.426, 0.6722], ["La", "2i", 0.4421, 0.0899, 0.2523], ["Cu", "2i", 0.057, 0.8391, 0.5492], ["Cu", "2i", 0.1671, 0.4041, 0.0734], ["Cu", "2i", 0.2764, 0.7039, 0.1543], ["Mn", "1a", 0, 0, 0], ["S", "2i", 0.0293, 0.9142, 0.283], ["S", "2i", 0.1802, 0.4069, 0.3315], ["S", "2i", 0.1804, 0.6924, 0.9187], ["S", "2i", 0.372, 0.2056, 0.9258], ["S", "2i", 0.41, 0.7707, 0.4997]], "relaxed_in": "r²SCAN", "starting_structure": "a measured one from the Crystallography Open Database"}, "values": {"lines_allowed_by_symmetry": 30, "strongest_line_cm-1": null, "strongest_line_percent_of_area": null, "strongest_line_efficiency_1e-9_per_cm_per_sr": null, "total_efficiency_1e-9_per_cm_per_sr": null, "lines": [{"frequency_cm-1": 54, "symmetry": "Ag", "kinetic_energy_and_motion": "Cu 92%"}, {"frequency_cm-1": 70, "symmetry": "Ag", "kinetic_energy_and_motion": "Cu 60%, La 34%"}, {"frequency_cm-1": 74, "symmetry": "Ag", "kinetic_energy_and_motion": "Cu 71%, La 25%"}, {"frequency_cm-1": 80, "symmetry": "Ag", "kinetic_energy_and_motion": "La 61%, Cu 29%"}, {"frequency_cm-1": 84, "symmetry": "Ag", "kinetic_energy_and_motion": "Cu 46%, La 43%"}, {"frequency_cm-1": 90, "symmetry": "Ag", "kinetic_energy_and_motion": "La 79%"}, {"frequency_cm-1": 92, "symmetry": "Ag", "kinetic_energy_and_motion": "Cu 73%, La 17%"}, {"frequency_cm-1": 98, "symmetry": "Ag", "kinetic_energy_and_motion": "Cu 67%, La 20%"}, {"frequency_cm-1": 105, "symmetry": "Ag", "kinetic_energy_and_motion": "Cu 52%, La 35%"}, {"frequency_cm-1": 111, "symmetry": "Ag", "kinetic_energy_and_motion": "Cu 76%"}, {"frequency_cm-1": 115, "symmetry": "Ag", "kinetic_energy_and_motion": "La 57%, Cu 35%"}, {"frequency_cm-1": 120, "symmetry": "Ag", "kinetic_energy_and_motion": "La 45%, Cu 45%"}, {"frequency_cm-1": 129, "symmetry": "Ag", "kinetic_energy_and_motion": "La 50%, Cu 41%"}, {"frequency_cm-1": 139, "symmetry": "Ag", "kinetic_energy_and_motion": "La 46%, Cu 40%"}, {"frequency_cm-1": 145, "symmetry": "Ag", "kinetic_energy_and_motion": "Cu 47%, La 39%"}, {"frequency_cm-1": 178, "symmetry": "Ag", "kinetic_energy_and_motion": "S 84%"}, {"frequency_cm-1": 197, "symmetry": "Ag", "kinetic_energy_and_motion": "S 88%; stretches Cu–S"}, {"frequency_cm-1": 213, "symmetry": "Ag", "kinetic_energy_and_motion": "S 91%; stretches Cu–S"}, {"frequency_cm-1": 216, "symmetry": "Ag", "kinetic_energy_and_motion": "S 85%; stretches Cu–S"}, {"frequency_cm-1": 222, "symmetry": "Ag", "kinetic_energy_and_motion": "S 91%"}, {"frequency_cm-1": 229, "symmetry": "Ag", "kinetic_energy_and_motion": "S 85%; stretches Cu–S"}, {"frequency_cm-1": 234, "symmetry": "Ag", "kinetic_energy_and_motion": "S 92%"}, {"frequency_cm-1": 244, "symmetry": "Ag", "kinetic_energy_and_motion": "S 91%"}, {"frequency_cm-1": 256, "symmetry": "Ag", "kinetic_energy_and_motion": "S 94%"}, {"frequency_cm-1": 272, "symmetry": "Ag", "kinetic_energy_and_motion": "S 91%; stretches Cu–S"}, {"frequency_cm-1": 280, "symmetry": "Ag", "kinetic_energy_and_motion": "S 92%; stretches Cu–S"}, {"frequency_cm-1": 289, "symmetry": "Ag", "kinetic_energy_and_motion": "S 94%; stretches Cu–S"}, {"frequency_cm-1": 294, "symmetry": "Ag", "kinetic_energy_and_motion": "S 96%; stretches Cu–S"}, {"frequency_cm-1": 303, "symmetry": "Ag", "kinetic_energy_and_motion": "S 91%; stretches Cu–S"}, {"frequency_cm-1": 338, "symmetry": "Ag", "kinetic_energy_and_motion": "S 93%; stretches Cu–S"}], "optical_modes_by_where_symmetry_allows_them": {"Raman": "30Ag", "infrared": "30Au"}}, "ground_state": {"method": "r²SCAN", "program": "dft", "energy_above_hull_meV_per_atom": 6, "magnetic_order": "antiferromagnetic"}, "notes_on_the_results": {"notes": ["The run for the Raman lines' strengths gave no result.", "A separate calculation of its harmonic spectrum, by frozen waves, found no imaginary mode at its own wavevectors.", "The remaining notes are on the crystal's structure and ground state.", "Without a U, the gap in r²SCAN of a compound with moments on an open d shell can be several times too narrow."]}, "run_times": {"this_property": ["r²SCAN finite-difference Γ-point phonons with their ground state (42 atoms, 3×3×3 k-mesh, spin-polarised): 33 min on 16 vCPUs (AMD EPYC).", "PBEsol single point (42 atoms, 18 k-points, spin-polarised): 10 s on 16 vCPUs (AMD EPYC).", "PBEsol DFPT Raman tensors and χ⁽²⁾ with their ground state, stopped by an error (42 atoms, 3×3×3 k-mesh, spin-polarised): 81 min on 16 vCPUs (Intel Xeon).", "Together these used 30 vCPU-hours."]}}